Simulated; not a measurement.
{"material": "amorphous Y₄₅Hf₂₁Si₂₀La₁₄ oxide", "family": "amorphous high-κ oxides", "design": {"base": "Y", "second": "Si", "second_percent": 20, "third": "La", "third_percent": 14, "fourth": "Hf", "fourth_percent": 21, "nitrogen": 0}, "nominal_atomic_percent": {"Hf": 7.76, "La": 5.18, "O": 63.03, "Si": 7.39, "Y": 16.64}, "method": "One cell of this glass, which learned potentials quenched from the melt and DFT then relaxed. One cell's values scatter about the glass's. Springs kept the hot anions from pairing. So fast a quench leaves more disorder than a real glass has, and the composition may really crystallise or unmix. VASP then calculated the cells in r²SCAN+rVV10 at one k-point, without spin. A cell counts as relaxed if no force is over 0.15 eV/Å. A learned potential proposes how the ions follow a strain or a field, and directions in which it slides are pinned. That can leave one cell's modulus a fifth too high. The moduli are Voigt's averages, an upper bound. Neighbours are counted within 1.32 times the cation's usual distance to its three nearest anions, and their means are over the cations. The mean bond length averages each kind of bond's median. The formation energy is from the elements' crystals and molecules, whose runs had their own cutoff and k-meshes, with no correction. The electrons' responses are plain r²SCAN's. The spectrum is of independent electrons on a finer mesh, with the empty bands raised by HSE06's shift. Tauc's line is fitted where α is 30,000 to 200,000 per cm, and no gap is given where it ends well below the cells' lowest transitions. The index is at 633 nm, from ε∞ in a finite field, with that spectrum's dispersion.", "check_against_measurements": {"summary": "Against measurements on dense films and bulk glasses of oxides and oxynitrides, this method's mean error, and its root-mean-square error in a change, were: density 1% low and 5% (45 cases); Young's modulus 18% low and 21% (29 cases); index 1% high and 3% (34 cases); dielectric constant κ 3% low and 37% (76 cases); Tauc gap 13% low and 23% (31 cases, and 1 with no value). Over amorphous materials of all sorts, they were 1% high and 2% for 50 bond lengths, and 1% high and 13% for 53 coordination numbers. No formation energy or thermal conductivity was compared.", "properties": {"density": {"bar": "met", "least_change_taken_as_resolved": "12%"}, "Young's modulus": {"bar": "missed, with an error in a change of 21% (23% among films), against a bar of 11% and 64% for predicting no change", "least_change_taken_as_resolved": "26%"}, "refractive index": {"bar": "missed, with an error in a change of 4.1% among films, against a bar of 3.5% and 19% for predicting no change", "least_change_taken_as_resolved": "7%"}, "dielectric constant κ": {"bar": "missed, with an error in a change of 37% (45% among films), against a bar of 15% and 90% for predicting no change", "least_change_taken_as_resolved": "57%"}, "Tauc gap": {"bar": "missed, with an error in a change of 23%, against a bar of 9% and 39% for predicting no change", "least_change_taken_as_resolved": "26%"}, "mean bond length": {"bar": "missed, with an error in a change of 2.7% among films, against a bar of 2% and 22% for predicting no change", "least_change_taken_as_resolved": "4%"}, "mean coordination number": {"bar": "missed, with an error in a change of 13% (15% among films), against a bar of 10% and 69% for predicting no change", "least_change_taken_as_resolved": "17%"}}}, "atoms_in_the_cell": {"Hf": 8, "La": 5, "O": 65, "Si": 8, "Y": 17}, "density_g_per_cm3": 5.847, "youngs_modulus_gpa": 104.207, "mean_coordination": 5.947, "mean_bond_length_angstrom": 2.207, "formation_energy_ev_per_atom": -3.661, "static_dielectric_constant": 15.572, "refractive_index": 1.936, "tauc_gap_ev": 5.793, "bulk_modulus_gpa": 93.096, "shear_modulus_gpa": 39.67, "electronic_dielectric_constant": 3.655, "hse06_gap_between_levels_at_gamma_ev": 5.53, "failures": [], "structure_from_the_learned_potential": {"cubic_cell_side_angstrom": 11.183, "positions_angstrom": {"Hf": [[3.256, 10.58, 0.587], [9.849, 2.243, 6.747], [7.899, 4.214, 8.58], [10.896, 8.516, 5.169], [7.905, 6.352, 4.032], [5.358, 2.606, 6.94], [2.401, 6.968, 6.839], [3.895, 8.656, 9.228]], "La": [[1.618, 10.663, 7.535], [11.007, 7.429, 9.208], [6.561, 10.56, 1.696], [0.234, 4.048, 9.525], [9.722, 8.349, 1.947]], "O": [[3.972, 2.91, 2.751], [0.527, 1.758, 5.519], [6.413, 9.073, 6.064], [3.038, 9.004, 1.7], [0.961, 5.915, 7.69], [1.167, 3.249, 1.313], [10.072, 7.7, 6.878], [5.85, 4.389, 7.955], [11.132, 3.721, 7.025], [7.25, 8.726, 0.49], [4.788, 10.164, 10.527], [10.938, 0.716, 3.193], [7.648, 6.315, 6.155], [4.241, 6.911, 8.018], [2.257, 10.278, 9.995], [10.529, 0.724, 7.811], [4.084, 7.829, 5.553], [4.663, 1.82, 8.918], [8.371, 3.685, 6.678], [1.653, 8.699, 5.905], [3.681, 2.063, 6.028], [8.27, 6.568, 2.069], [6.312, 1.025, 3.916], [2.07, 8.333, 8.386], [4.735, 4.78, 0.677], [6.69, 6.424, 10.238], [9.25, 2.754, 8.899], [3.597, 7.3, 10.644], [5.781, 3.703, 5.302], [10.75, 9.813, 8.904], [8.625, 10.165, 7.167], [6.275, 8.761, 9.061], [9.468, 4.061, 0.464], [1.576, 0.45, 1.186], [8.535, 0.085, 9.527], [8.523, 10.575, 3.265], [4.493, 0.447, 1.773], [3.238, 5.246, 5.964], [8.861, 1.499, 5.184], [0.174, 6.031, 2.392], [8.659, 8.034, 9.542], [10.977, 10.498, 5.468], [4.206, 9.866, 7.397], [9.398, 5.504, 8.607], [0.603, 6.526, 5.047], [8.92, 2.015, 2.286], [9.062, 4.707, 4.126], [2.605, 6.418, 3.117], [9.598, 11.018, 1.053], [6.598, 3.765, 2.247], [0.485, 8.705, 3.311], [1.999, 1.743, 8.294], [2.073, 11.179, 4.251], [7.07, 3.508, 10.344], [9.096, 7.958, 4.286], [2.927, 1.979, 10.872], [6.7, 0.985, 0.121], [6.535, 1.038, 7.1], [4.498, 10.163, 4.674], [0.208, 8.498, 0.32], [0.857, 5.874, 10.62], [5.929, 6.203, 3.954], [0.157, 1.721, 10.669], [1.136, 4.23, 4.058], [3.022, 3.953, 9.118]], "Si": [[7.194, 8.0, 10.233], [9.481, 0.509, 2.549], [1.167, 5.806, 3.684], [0.551, 0.448, 4.572], [4.804, 9.244, 5.984], [3.147, 2.344, 9.231], [1.428, 1.924, 0.511], [9.53, 10.763, 8.357]], "Y": [[10.552, 3.912, 2.345], [10.028, 5.508, 6.394], [1.93, 3.469, 6.093], [0.14, 10.586, 10.889], [5.372, 5.836, 6.134], [4.086, 1.149, 3.98], [1.838, 7.102, 0.91], [4.566, 5.464, 9.771], [7.935, 8.093, 7.393], [4.475, 4.934, 2.88], [7.461, 5.055, 0.718], [6.24, 0.043, 9.193], [7.489, 11.013, 5.353], [8.74, 1.981, 10.964], [2.681, 8.932, 3.878], [7.493, 2.938, 4.116], [5.168, 2.562, 0.909]]}}, "structure_relaxed_by_dft": {"cubic_cell_side_angstrom": 11.163, "positions_angstrom": {"Hf": [[3.248, 10.565, 0.586], [9.818, 2.236, 6.743], [7.873, 4.208, 8.559], [10.874, 8.501, 5.154], [7.903, 6.334, 4.024], [5.341, 2.609, 6.929], [2.391, 6.962, 6.821], [3.883, 8.659, 9.213]], "La": [[1.616, 10.65, 7.502], [10.997, 7.403, 9.189], [6.529, 10.535, 1.701], [0.226, 4.029, 9.506], [9.7, 8.341, 1.934]], "O": [[3.966, 2.903, 2.73], [0.52, 1.754, 5.533], [6.404, 9.032, 6.063], [3.041, 8.983, 1.694], [0.963, 5.883, 7.666], [1.163, 3.241, 1.343], [10.061, 7.687, 6.866], [5.826, 4.389, 7.94], [11.099, 3.711, 7.02], [7.232, 8.683, 0.516], [4.788, 10.161, 10.511], [10.915, 0.744, 3.189], [7.656, 6.284, 6.148], [4.238, 6.913, 7.997], [2.266, 10.25, 9.966], [10.517, 0.718, 7.798], [4.063, 7.82, 5.543], [4.662, 1.819, 8.905], [8.328, 3.669, 6.656], [1.646, 8.695, 5.887], [3.669, 2.068, 6.018], [8.301, 6.515, 2.064], [6.301, 1.025, 3.903], [2.055, 8.314, 8.364], [4.746, 4.787, 0.681], [6.693, 6.406, 10.195], [9.21, 2.732, 8.861], [3.597, 7.3, 10.622], [5.754, 3.711, 5.281], [10.746, 9.779, 8.868], [8.598, 10.145, 7.153], [6.262, 8.747, 9.054], [9.449, 4.045, 0.438], [1.565, 0.435, 1.19], [8.543, 0.072, 9.522], [8.507, 10.546, 3.248], [4.475, 0.453, 1.776], [3.239, 5.238, 5.949], [8.849, 1.479, 5.169], [0.174, 6.026, 2.388], [8.658, 8.042, 9.541], [10.932, 10.48, 5.45], [4.197, 9.857, 7.383], [9.376, 5.493, 8.596], [0.605, 6.525, 5.039], [8.881, 2.017, 2.28], [9.075, 4.693, 4.145], [2.608, 6.41, 3.123], [9.591, 11.005, 1.043], [6.587, 3.777, 2.264], [0.477, 8.701, 3.295], [1.989, 1.737, 8.285], [2.065, 11.159, 4.264], [7.038, 3.489, 10.325], [9.063, 7.955, 4.283], [2.919, 1.962, 10.863], [6.692, 0.972, 0.119], [6.527, 1.048, 7.072], [4.51, 10.149, 4.654], [0.219, 8.485, 0.309], [0.875, 5.852, 10.607], [5.929, 6.228, 3.947], [0.157, 1.725, 10.654], [1.123, 4.22, 4.064], [3.02, 3.944, 9.117]], "Si": [[7.186, 7.986, 10.22], [9.46, 0.516, 2.541], [1.17, 5.795, 3.679], [0.539, 0.457, 4.568], [4.797, 9.23, 5.971], [3.141, 2.332, 9.224], [1.421, 1.92, 0.532], [9.521, 10.731, 8.336]], "Y": [[10.506, 3.92, 2.343], [10.007, 5.491, 6.373], [1.92, 3.476, 6.089], [0.139, 10.566, 10.848], [5.362, 5.841, 6.124], [4.072, 1.155, 3.973], [1.849, 7.082, 0.915], [4.555, 5.463, 9.752], [7.93, 8.066, 7.386], [4.485, 4.924, 2.892], [7.431, 5.048, 0.711], [6.245, 0.042, 9.174], [7.476, 10.977, 5.328], [8.728, 1.967, 10.939], [2.677, 8.93, 3.863], [7.483, 2.93, 4.124], [5.164, 2.562, 0.894]]}}, "run_times": ["melt and quench on the learned potential PET-MAD-S 1.6 (with VASP's single points, to correct its pressure), 6 runs (100 to 103 atoms): 6,099 to 10,372 s each on 4 vCPUs (AMD EPYC).", "r²SCAN+rVV10 relaxation in VASP, 6 runs (100 to 103 atoms): 522 to 2,539 s each on 16 vCPUs (AMD EPYC, Intel Xeon).", "r²SCAN response to a field in VASP, 4 runs (100 to 103 atoms): 2,263 to 3,492 s each on 16 vCPUs (AMD EPYC).", "r²SCAN+rVV10 force constants in VASP, 4 runs (100 to 103 atoms): 543 to 1,047 s each on 16 vCPUs (AMD EPYC, Intel Xeon).", "r²SCAN+rVV10 elastic constants in VASP, 6 runs (100 to 103 atoms): 974 to 1,623 s each on 16 vCPUs (AMD EPYC, Intel Xeon).", "HSE06 levels in VASP, 4 runs (100 to 103 atoms): 286 to 429 s each on 16 vCPUs (AMD EPYC).", "r²SCAN optical spectrum in VASP, 4 runs (100 to 103 atoms): 834 to 1,106 s each on 16 vCPUs (AMD EPYC)."]}